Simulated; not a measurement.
{"formula": "La2MnIr3As4", "space_group": "P-4m2", "property": "Mössbauer parameters", "of": {"nucleus": "193Ir"}, "method": {"name": "r²SCAN", "program": "dft", "known_error": "These runs use the DFT code's usual PAW data, as the ground state did."}, "notes": ["The hyperfine field rests on the calculated magnetic order, leaves out its orbital and dipolar parts, which can be as large, and isn't given as a value. It has hardly been tested at this nucleus, and may be several times off.", "Spin–orbit coupling is left out, which can move the gradients at and beside Ir. In our tests it moved some heavy elements' by next to nothing, and Bi's in Bi₂Se₃ by over half.", "The gradients are those of the magnetic state, whose order, uneven filling of the orbitals or slight distortion can give a site a gradient or an asymmetry that the structure's symmetry forbids.", "A range runs over a site's atoms, which the magnetic state makes differ.", "The remaining notes are on the crystal's structure and ground state.", "r²SCAN can give a metal moments that are too large, or that the real one lacks, and can choose the wrong order."], "structure": {"cell": {"a": 4.348, "c": 10.078}, "sites": [["La", "2g", 0, 0.5, 0.2582], ["Mn", "1a", 0, 0, 0], ["Ir", "1b", 0.5, 0.5, 0], ["Ir", "2g", 0, 0.5, 0.6134], ["As", "1c", 0.5, 0.5, 0.5], ["As", "1d", 0, 0, 0.5], ["As", "2g", 0, 0.5, 0.8618]], "relaxed_in": "r²SCAN", "starting_structure": "a calculated one from the Alexandria database"}, "values": {"sites": {"Ir1": {"isomer_shift_mm_per_s": -1.06, "quadrupole_splitting_mm_per_s": -1.04, "Vzz_1e21_V_per_m2": -6.76, "asymmetry": 0.05, "Vzz_axis": "along c", "contact_hyperfine_field_T": null}, "Ir2": {"isomer_shift_mm_per_s": 0.17, "quadrupole_splitting_mm_per_s": {"from": -1.4, "to": -1.22}, "Vzz_1e21_V_per_m2": {"from": -8.9, "to": -7.68}, "asymmetry": {"from": 0.35, "to": 0.41}, "Vzz_axis": "along c (towards a neighbouring As)", "contact_hyperfine_field_T": null}}, "mean_isomer_shift_mm_per_s": -0.24}, "ground_state": {"method": "r²SCAN", "program": "dft", "energy_above_hull_meV_per_atom": 85, "magnetic_order": "antiferromagnetic"}, "notes_on_the_results": {"notes": ["The parameters are for atoms at rest. Velocities are for the γ ray of 73 keV. The splitting has the sign of eQVzz, for the ground level's tabulated quadrupole moment Q of +751 mb (Stone, IAEA, INDC(NDS)-0833, 2021). A site's number counts its element's sites in the structure's order.", "At Ir1 the calculation gives a contact hyperfine field of zero.", "At Ir2 the calculation gives a contact hyperfine field of size 0.0 to 5.6 T.", "By Löwdin's projections in the DFT code, Ir1's d orbitals hold 8.19 electrons, and dxy + dx²−y² − (dxz + dyz)/2 − dz² is −0.01, with z along the axis of Vzz; Ir2's d orbitals hold 8.08 electrons, and dxy + dx²−y² − (dxz + dyz)/2 − dz² is −0.13, with z along the axis of Vzz. These counts move charge from anions to cations, so they compare only between sites with like neighbours, and to about 0.03 electron. A positive imbalance makes Vzz more positive, but uneven p orbitals, which aren't counted, often outweigh it.", "The isomer shift is against Ir metal, from the density at the nucleus by a straight line that is fitted to the measured shifts of 7 sites. So few sites make the known error itself unsure, and five of them are complex ions, which we calculated in salts of our own choice."]}, "run_times": {"this_property": ["r²SCAN single point with electric field gradients (20 atoms, 528 k-points, spin-polarised): 3.2 min on 16 vCPUs (Intel Xeon).", "r²SCAN single point with electric field gradients on a coarser k-mesh as a check (20 atoms, 240 k-points, spin-polarised): 5.4 min on 16 vCPUs (Intel Xeon).", "r²SCAN single point (20 atoms, 240 k-points, spin-polarised): 83 s on 16 vCPUs (AMD EPYC).", "Together these used 2.7 vCPU-hours."]}}